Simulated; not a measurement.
{"formula": "Zr6CuC4", "space_group": "Cmcm", "property": "plasma frequency and Fermi velocity", "method": {"name": "r²SCAN", "program": "The DFT code and BoltzTraP2 26.3.1", "known_error": "In our tests on 28 metals, its plasma frequencies missed the measured ones by 13% in the median and were mostly too high, most of all in the magnets Fe and FeSn, at 1.7 and 2.6 times the measured."}, "notes": ["BoltzTraP2 interpolated the bands from 5412 irreducible k-points. The sums over the Fermi surface are at 300 K, without spin–orbit coupling. The plasma frequency is Drude's, unscreened. All electrons are taken to have one mean free path λ, which isn't calculated. Correlations that make electrons heavier are left out."], "structure": {"cell": {"a": 3.364, "b": 11.154, "c": 17.579}, "sites": [["Zr", "4a", 0, 0, 0], ["Zr", "4c", 0, 0.1588, 0.25], ["Zr", "8f", 0, 0.2754, 0.5782], ["Zr", "8f", 0, 0.4607, 0.1526], ["Cu", "4c", 0, 0.8405, 0.25], ["C", "8f", 0, 0.0892, 0.1231], ["C", "8f", 0, 0.3612, 0.0402]], "relaxed_in": "r²SCAN", "starting_structure": "a calculated one from the Alexandria database"}, "values": {"plasma_frequency_eV": 2.2, "rms_fermi_velocity_1e5_m_per_s": 2.65, "resistivity_times_mean_free_path_1e-16_ohm_m2": 29.8, "lowest_plasma_frequency_eV": 1.6, "highest_plasma_frequency_eV": 2.77, "resistivity_times_mean_free_path_along_best_axis_1e-16_ohm_m2": 19.7, "resistivity_times_mean_free_path_along_worst_axis_1e-16_ohm_m2": 46.4}, "ground_state": {"method": "r²SCAN", "program": "dft", "energy_above_hull_meV_per_atom": 9, "magnetic_order": "none"}, "notes_on_the_results": {"notes": ["The plasma frequency is 2.77 eV along a, 2.08 along b and 1.60 along c, with a root mean square of 2.20. On their own k-mesh, these sums have 0.40 states per eV and atom at the Fermi level.", "The resistivity times λ is 19.7 × 10⁻¹⁶ Ω m² along a, 35.3 along b and 46.4 along c, with a harmonic mean of 29.8."]}, "run_times": {"this_property": ["r²SCAN single point with band energies, 19 runs (22 atoms, 160 k-points): from 19 s (bands at 54 k-points) to 98 s (bands at 840 k-points) on 16 vCPUs, summing to 19 min.", "BoltzTraP2, band interpolation and Boltzmann transport, 5 runs (22 atoms): from 5 s (9 bands, 309 irreducible k-points) to 28 s (9 bands, 2,069 irreducible k-points) on 4 vCPUs (Intel Xeon), summing to 52 s.", "BoltzTraP2, band interpolation and Boltzmann transport (22 atoms, 9 bands, 5,412 irreducible k-points): 3.4 min on 32 vCPUs (AMD EPYC).", "Together these used 7.0 vCPU-hours."]}}